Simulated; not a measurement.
{"formula": "Ra2H2S", "space_group": "P-3m1", "property": "spin–orbit splittings at the band edges", "method": {"name": "r²SCAN with spin–orbit coupling", "program": "dft", "known_error": "In our tests on 11 semiconductors with no atom heavier than tellurium, r²SCAN's split-off energies were typically 5% under the measured ones (in Carrier and Wei, arXiv:cond-mat/0403409), while its gaps are usually too narrow, and its spin splittings have had only one test against measurement (Sakano et al., arXiv:1205.3005)."}, "notes": ["The bands, and so the gap, were made self-consistent with spin–orbit coupling, with no atom moved.", "The crystal has an inversion, which with time reversal keeps every level twofold, so no band's spins are split.", "The remaining notes are on the crystal's structure and ground state.", "Nearly all the compounds of Ra from which the hull is built are copies of like elements' compounds, so a missing competing phase is likelier than usual.", "The gap in r²SCAN+rVV10 is typically 20 to 30% too narrow, by our tests."], "values": {"r²SCAN_gap_without_the_coupling_eV": 2.68, "r²SCAN_gap_with_the_coupling_eV": 2.63, "valence_top_at": "M", "conduction_bottom_at": "M", "valence_spin_splitting_meV": 0, "valence_spin_splitting_coefficient_α_eV_Å": 0, "conduction_spin_splitting_meV": 0, "conduction_spin_splitting_coefficient_α_eV_Å": 0}, "structure": {"cell": {"a": 4.632, "c": 7.55}, "sites": [["Ra", "2d", "1/3", "2/3", 0.2505], ["H", "2d", "1/3", "2/3", 0.622], ["S", "1a", 0, 0, 0]], "relaxed_in": "r²SCAN+rVV10", "starting_structure": "a guess, made by putting other elements into another crystal's structure, with its cell estimated from like compounds, by learned potentials and a fit to DFT's volumes"}, "ground_state": {"method": "r²SCAN+rVV10", "program": "dft", "energy_above_hull_meV_per_atom": 28, "magnetic_order": "none"}, "notes_on_the_results": {"notes": ["Without the coupling, neither edge is a threefold level that lies clear of the other bands, so no split-off energy is given."]}, "run_times": {"this_property": ["r²SCAN single point, 2 runs (5 atoms): 6 s (75 k-points) and 14 s (320 k-points) on 4 vCPUs (Intel Xeon).", "r²SCAN single point with band energies, 2 runs (5 atoms, 75 k-points): 8 s (bands at 34 k-points) and 10 s (bands at 68 k-points) on 4 vCPUs (Intel Xeon).", "r²SCAN+SOC single point with band energies (5 atoms, 75 k-points, with a search for the band edges over many further k-points): 33 s on 16 vCPUs (Intel Xeon).", "Together these used 11 vCPU-minutes."]}}